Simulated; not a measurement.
{"formula": "CrCo4Ni", "space_group": "P4/mmm", "property": "relaxed structure and formation energy", "method": {"name": "r²SCAN", "program": "dft", "known_error": "On magnetic metals in our tests, it missed measured formation enthalpies by 0.08 eV per atom and volumes by 2% on average. Its competing phases and elements may have used any of our builds. Put on one zero, their energies agreed within 0.13 meV per atom in nine of ten, but about one magnetic run in fifty ended in another state."}, "notes": ["A learned potential took the relaxation's first steps, and DFT finished it. No distortion of lower symmetry was looked for, except any that an order of spins or orbitals brings, so the crystal may be unstable against one.", "The hull is built from a list of measured and predicted phases of these elements, in the same method. Most of those were relaxed by a learned potential and then loosely by DFT, which in a few left the potential's cell as it was.", "In our tests the cohesive energies of 22 transition metals missed by 0.4 eV per atom on average, and a compound carries its elements' errors in proportion.", "The states at the Fermi level are averaged over about 0.1 eV.", "A label such as Co1 counts that element's sites, in the structure's order.", "The formation energy is relative to antiferromagnetic bcc Cr, ferromagnetic fcc Co (lower in r²SCAN than its usual form) and ferromagnetic fcc Ni.", "Our list of phases has no other structure of this formula, so none was compared.", "r²SCAN puts the magnetic metals Cr, Fe and Co too low in energy beside many of their compounds, so one that has been made can seem unstable, most of all where that element is among its competing phases. In our tests, the formation energies of CoSb, Co₂P, Zr₂Co, HfCo₂, FeGe, FeSi and Cr₃Si lay about 0.1 to 0.2 eV per atom above measured ones, but those of Pt's alloys with Cr or Fe (CrPt₃, FePt, FePt₃ and Fe₃Pt) lay about as far below.", "r²SCAN can give a metal moments that are too large, or that the real one lacks, and can choose the wrong order."], "caution": "Some of these results are doubtful; see the notes after them.", "structure": {"cell": {"a": 2.462, "c": 10.683}, "sites": [["Cr", "1a", 0, 0, 0], ["Co", "2g", 0, 0, 0.3342], ["Co", "2h", 0.5, 0.5, 0.173], ["Ni", "1d", 0.5, 0.5, 0.5]], "relaxed_in": "r²SCAN", "before_relaxation": {"source": "a calculated one from the Alexandria database", "space_group": "P4/mmm", "cell": {"a": 2.48, "c": 10.652}, "sites": [["Cr", "1a", 0, 0, 0], ["Co", "2g", 0, 0, 0.332], ["Co", "2h", 0.5, 0.5, 0.1698], ["Ni", "1d", 0.5, 0.5, 0.5]]}}, "values": {"formation_energy_eV_per_atom": 0.134, "energy_above_hull_meV_per_atom": 148, "cohesive_energy_eV_per_atom": 4.37, "band_gap_eV": 0.0, "states_at_fermi_level_per_eV_per_atom": 0.9, "unenhanced_sommerfeld_coefficient_mJ_per_K2_per_mol_of_atoms": 2.11, "density_g_per_cm3": 8.88, "volume_Å3_per_atom": 10.8, "magnetic_order": "ferromagnetic", "kind_of_order_is_decided_in_this_method": false, "net_moment_μB_per_formula_unit": 7.48, "dimensions_of_bonding": 3, "is_polar": false, "nearest_neighbours_Å": {"Co–Co": 2.45, "Cr–Cr": 2.46, "Ni–Ni": 2.46}, "neighbours": {"Cr": "4 Cr at 2.46 Å and 8 Co at 2.54 Å [cuboctahedron]", "Co1": "8 Co (4 at 2.45 and 4 at 2.46 Å) and 4 Ni at 2.48 Å [cuboctahedron]", "Co2": "8 Co (4 at 2.45 and 4 at 2.46 Å) and 4 Cr at 2.54 Å [cuboctahedron]", "Ni": "4 Ni at 2.46 Å and 8 Co at 2.48 Å [cuboctahedron]"}, "lowest_mixture_of_other_formulas": [{"formula": "Co3Ni", "space_group": "P6_3/mmc", "share_of_atoms": 0.667, "formation_energy_eV_per_atom": -0.021, "structure_is_from": "the Materials Project"}, {"formula": "Co", "share_of_atoms": 0.167}, {"formula": "Cr", "share_of_atoms": 0.167}], "energy_above_that_mixture_meV_per_atom": 148}, "notes_on_the_results": {"notes": ["The magnetic order is undecided, since the lowest states are too close to rank with confidence."]}, "run_times": {"relaxation_and_ground_state": ["The learned potential PET-OMat, first guess at the structure, which DFT may not use (6 atoms): 12 s on 4 vCPUs (AMD EPYC).", "r²SCAN single point, 27 runs: from 10 s (6 atoms, 243 k-points, spin-polarised) to 46 s (6 atoms, 1,350 k-points, spin-polarised) on 4 vCPUs (AMD EPYC), summing to 11 min.", "r²SCAN single point, 14 runs (12 atoms, spin-polarised): from 12 s to 34 s (both of those: 384 k-points, light settings) on 16 vCPUs (AMD EPYC), summing to 4.6 min.", "r²SCAN relaxation, 2 runs (6 atoms, spin-polarised): 34 s (576 k-points, 6 steps) and 39 s (484 k-points, 7 steps) on 4 vCPUs (AMD EPYC).", "r²SCAN relaxation, 4 runs (spin-polarised): from 9 s (6 atoms, 576 k-points, 2 steps) to 35 s (12 atoms, 784 k-points, 6 steps) on 16 vCPUs (AMD EPYC), summing to 80 s.", "r²SCAN single point with band energies (6 atoms, 1,568 k-points, bands at 304 k-points, spin-polarised): 16 s on 16 vCPUs (AMD EPYC).", "Together these used 2.4 vCPU-hours."]}}